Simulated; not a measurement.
{"material": "amorphous Hf₆₀Y₂₂Al₁₈ oxynitride with 20% N", "family": "amorphous high-κ oxides", "design": {"base": "Hf", "second": "Y", "second_percent": 22, "third": "Al", "third_percent": 18, "fourth": null, "fourth_percent": 0, "nitrogen": 20}, "nominal_atomic_percent": {"Al": 6.83, "Hf": 22.76, "N": 12.41, "O": 49.66, "Y": 8.34}, "method": "One cell of this glass, which learned potentials quenched from the melt and DFT then relaxed. One cell's values scatter about the glass's. Springs kept the hot anions from pairing. So fast a quench leaves more disorder than a real glass has, and the composition may really crystallise or unmix. VASP then calculated the cells in r²SCAN+rVV10 at one k-point, without spin. A cell counts as relaxed if no force is over 0.15 eV/Å. A learned potential proposes how the ions follow a strain or a field, and directions in which it slides are pinned. That can leave one cell's modulus a fifth too high. The moduli are Voigt's averages, an upper bound. Neighbours are counted within 1.32 times the cation's usual distance to its three nearest anions, and their means are over the cations. The mean bond length averages each kind of bond's median. The formation energy is from the elements' crystals and molecules, whose runs had their own cutoff and k-meshes, with no correction. The electrons' responses are plain r²SCAN's. The spectrum is of independent electrons on a finer mesh, with the empty bands raised by HSE06's shift. Tauc's line is fitted where α is 30,000 to 200,000 per cm, and no gap is given where it ends well below the cells' lowest transitions. The index is at 633 nm, from ε∞ in a finite field, with that spectrum's dispersion.", "check_against_measurements": {"summary": "Against measurements on dense films and bulk glasses of oxides and oxynitrides, this method's mean error, and its root-mean-square error in a change, were: density 1% low and 5% (45 cases); Young's modulus 18% low and 21% (29 cases); index 1% high and 3% (34 cases); dielectric constant κ 3% low and 37% (76 cases); Tauc gap 13% low and 23% (31 cases, and 1 with no value). Over amorphous materials of all sorts, they were 1% high and 2% for 50 bond lengths, and 1% high and 13% for 53 coordination numbers. No formation energy or thermal conductivity was compared.", "properties": {"density": {"bar": "met", "least_change_taken_as_resolved": "12%"}, "Young's modulus": {"bar": "missed, with an error in a change of 21% (23% among films), against a bar of 11% and 64% for predicting no change", "least_change_taken_as_resolved": "26%"}, "refractive index": {"bar": "missed, with an error in a change of 4.1% among films, against a bar of 3.5% and 19% for predicting no change", "least_change_taken_as_resolved": "7%"}, "dielectric constant κ": {"bar": "missed, with an error in a change of 37% (45% among films), against a bar of 15% and 90% for predicting no change", "least_change_taken_as_resolved": "57%"}, "Tauc gap": {"bar": "missed, with an error in a change of 23%, against a bar of 9% and 39% for predicting no change", "least_change_taken_as_resolved": "26%"}, "mean bond length": {"bar": "missed, with an error in a change of 2.7% among films, against a bar of 2% and 22% for predicting no change", "least_change_taken_as_resolved": "4%"}, "mean coordination number": {"bar": "missed, with an error in a change of 13% (15% among films), against a bar of 10% and 69% for predicting no change", "least_change_taken_as_resolved": "17%"}}}, "atoms_in_the_cell": {"Al": 7, "Hf": 22, "N": 12, "O": 50, "Y": 9}, "density_g_per_cm3": 7.236, "youngs_modulus_gpa": 136.35, "mean_coordination": 5.5, "mean_bond_length_angstrom": 2.115, "formation_energy_ev_per_atom": -3.247, "static_dielectric_constant": 15.029, "refractive_index": 2.082, "tauc_gap_ev": 4.084, "bulk_modulus_gpa": 125.983, "shear_modulus_gpa": 51.663, "electronic_dielectric_constant": 4.169, "hse06_gap_between_levels_at_gamma_ev": 4.128, "failures": [], "structure_from_the_learned_potential": {"cubic_cell_side_angstrom": 11.05, "positions_angstrom": {"Al": [[6.957, 1.767, 8.272], [7.105, 7.0, 3.141], [8.707, 9.474, 0.449], [6.191, 4.493, 7.907], [2.852, 8.087, 6.202], [1.516, 5.034, 6.902], [6.844, 7.04, 6.492]], "Hf": [[9.277, 5.715, 4.311], [9.342, 5.963, 8.049], [10.838, 7.954, 2.763], [3.708, 0.682, 2.272], [7.792, 9.383, 8.278], [4.753, 9.816, 8.119], [0.031, 0.177, 2.498], [3.802, 8.413, 2.736], [10.175, 0.655, 9.994], [7.527, 0.789, 2.487], [6.092, 3.694, 2.726], [4.183, 3.431, 10.685], [9.697, 2.85, 7.652], [2.535, 10.997, 5.201], [9.945, 2.988, 1.906], [2.446, 9.861, 11.035], [7.874, 3.604, 10.483], [9.29, 6.181, 0.647], [10.701, 8.608, 5.798], [2.0, 0.979, 8.673], [11.003, 8.588, 9.467], [3.928, 6.281, 8.527]], "N": [[0.14, 2.027, 8.848], [9.228, 9.81, 9.737], [4.202, 9.924, 1.191], [9.832, 4.077, 0.178], [5.424, 5.903, 6.959], [10.826, 7.011, 4.626], [3.58, 10.758, 9.477], [8.033, 4.347, 8.501], [10.848, 4.661, 7.573], [0.848, 10.523, 9.673], [8.911, 6.971, 2.667], [2.433, 3.996, 5.695]], "O": [[3.428, 6.397, 2.743], [5.695, 1.542, 2.755], [10.016, 1.099, 0.844], [2.268, 5.241, 8.543], [3.988, 8.006, 4.855], [0.779, 0.493, 4.398], [4.356, 10.719, 6.325], [5.075, 4.305, 1.242], [7.208, 5.218, 3.444], [1.818, 0.081, 1.507], [7.79, 2.773, 1.727], [6.245, 8.851, 6.908], [10.385, 9.64, 4.005], [7.44, 10.628, 0.935], [1.6, 9.287, 5.925], [1.564, 8.094, 10.551], [6.458, 0.073, 8.46], [8.442, 6.025, 6.141], [8.566, 1.831, 9.362], [9.364, 1.248, 3.254], [8.121, 7.875, 0.308], [0.146, 6.441, 1.411], [10.205, 9.538, 1.43], [7.404, 5.394, 0.206], [4.998, 3.825, 4.361], [7.822, 7.408, 8.131], [3.989, 6.942, 10.421], [3.129, 1.594, 4.096], [1.835, 8.475, 2.259], [2.795, 2.621, 9.361], [2.302, 1.215, 6.725], [10.825, 7.795, 7.665], [5.764, 2.835, 7.411], [0.66, 2.251, 2.405], [2.264, 6.508, 6.271], [9.101, 9.695, 6.644], [2.459, 4.364, 0.217], [10.158, 4.08, 3.615], [5.122, 4.761, 9.359], [8.13, 1.623, 6.897], [10.435, 2.24, 5.936], [5.792, 7.72, 2.217], [6.046, 9.019, 9.644], [6.197, 2.342, 10.073], [3.872, 10.231, 3.774], [4.128, 1.654, 0.602], [7.36, 10.865, 4.201], [3.566, 8.221, 7.799], [10.084, 6.72, 9.887], [6.867, 7.641, 4.76]], "Y": [[9.193, 0.502, 5.374], [0.894, 3.965, 9.772], [5.554, 0.138, 10.717], [5.795, 9.596, 4.954], [6.058, 7.228, 0.031], [0.944, 2.78, 4.545], [4.112, 2.588, 5.928], [3.831, 5.642, 4.808], [2.289, 6.385, 0.876]]}}, "structure_relaxed_by_dft": {"cubic_cell_side_angstrom": 11.052, "positions_angstrom": {"Al": [[6.967, 1.774, 8.279], [7.113, 7.0, 3.147], [8.711, 9.478, 0.457], [6.193, 4.5, 7.91], [2.852, 8.084, 6.2], [1.513, 5.046, 6.912], [6.853, 7.063, 6.508]], "Hf": [[9.27, 5.711, 4.331], [9.33, 5.966, 8.064], [10.838, 7.94, 2.762], [3.694, 0.68, 2.261], [7.795, 9.416, 8.276], [4.754, 9.83, 8.11], [0.036, 0.165, 2.502], [3.807, 8.406, 2.74], [10.162, 0.657, 10.001], [7.524, 0.802, 2.49], [6.088, 3.694, 2.723], [4.178, 3.422, 10.678], [9.709, 2.846, 7.647], [2.536, 10.995, 5.189], [9.953, 2.981, 1.925], [2.429, 9.849, 11.033], [7.855, 3.605, 10.501], [9.293, 6.175, 0.648], [10.708, 8.604, 5.798], [1.997, 0.984, 8.675], [10.999, 8.584, 9.467], [3.923, 6.29, 8.533]], "N": [[0.141, 2.026, 8.854], [9.225, 9.811, 9.745], [4.201, 9.92, 1.181], [9.819, 4.067, 0.172], [5.429, 5.92, 6.968], [10.834, 6.998, 4.625], [3.572, 10.765, 9.473], [8.027, 4.348, 8.507], [10.842, 4.662, 7.569], [0.838, 10.527, 9.7], [8.923, 6.958, 2.667], [2.461, 3.993, 5.731]], "O": [[3.441, 6.384, 2.747], [5.682, 1.552, 2.712], [10.038, 1.101, 0.849], [2.249, 5.273, 8.557], [3.995, 8.011, 4.856], [0.77, 0.488, 4.406], [4.372, 10.743, 6.311], [5.07, 4.291, 1.236], [7.205, 5.219, 3.457], [1.814, 0.082, 1.512], [7.791, 2.78, 1.735], [6.252, 8.857, 6.901], [10.389, 9.635, 4.007], [7.44, 10.618, 0.957], [1.601, 9.284, 5.914], [1.559, 8.08, 10.538], [6.467, 0.077, 8.455], [8.441, 6.045, 6.16], [8.557, 1.833, 9.368], [9.37, 1.253, 3.246], [8.132, 7.877, 0.315], [0.149, 6.436, 1.399], [10.205, 9.534, 1.437], [7.398, 5.401, 0.21], [4.998, 3.798, 4.362], [7.829, 7.431, 8.138], [3.996, 6.948, 10.429], [3.112, 1.592, 4.085], [1.843, 8.465, 2.229], [2.808, 2.633, 9.333], [2.293, 1.193, 6.722], [10.834, 7.794, 7.662], [5.777, 2.838, 7.416], [0.669, 2.249, 2.411], [2.264, 6.508, 6.269], [9.115, 9.712, 6.652], [2.453, 4.351, 0.22], [10.156, 4.092, 3.619], [5.111, 4.758, 9.353], [8.139, 1.631, 6.9], [10.447, 2.241, 5.93], [5.801, 7.737, 2.235], [6.037, 9.03, 9.636], [6.188, 2.342, 10.076], [3.876, 10.235, 3.761], [4.1, 1.646, 0.58], [7.345, 10.92, 4.222], [3.575, 8.225, 7.792], [10.088, 6.721, 9.889], [6.884, 7.644, 4.767]], "Y": [[9.212, 0.503, 5.366], [0.892, 3.97, 9.782], [5.55, 0.124, 10.722], [5.803, 9.597, 4.939], [6.067, 7.252, 0.033], [0.971, 2.785, 4.551], [4.128, 2.563, 5.942], [3.861, 5.634, 4.826], [2.294, 6.378, 0.875]]}}, "run_times": ["melt and quench on the learned potential PET-MAD-S 1.6 (with VASP's single points, to correct its pressure), 6 runs (98 to 103 atoms): 3,086 to 10,502 s each on 4 vCPUs (AMD EPYC, Intel Xeon).", "r²SCAN+rVV10 relaxation in VASP, 6 runs (98 to 103 atoms): 502 to 724 s each on 16 vCPUs (AMD EPYC, Intel Xeon).", "r²SCAN response to a field in VASP, 4 runs (98 to 100 atoms): 1,316 to 1,814 s each on 16 vCPUs (AMD EPYC).", "r²SCAN+rVV10 force constants in VASP, 4 runs (98 to 100 atoms): 405 to 1,919 s each on 16 vCPUs (AMD EPYC, Intel Xeon).", "r²SCAN+rVV10 elastic constants in VASP, 6 runs (98 to 103 atoms): 898 to 1,405 s each on 16 vCPUs (AMD EPYC, Intel Xeon).", "HSE06 levels in VASP, 4 runs (98 to 100 atoms): 250 to 441 s each on 16 vCPUs (AMD EPYC, Intel Xeon).", "r²SCAN optical spectrum in VASP, 4 runs (98 to 100 atoms): 438 to 951 s each on 16 vCPUs (AMD EPYC)."]}